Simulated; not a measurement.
{"formula": "La2ZnSi3", "space_group": "Fmmm", "property": "orbital make-up of the electronic states", "method": {"name": "r²SCAN, with Löwdin's projections of the states", "program": "our DFT code", "known_error": "In our tests on 61 crystals, our DFT code and VASP agreed within 0.05 eV on a centre and 1 point on a share nine times in ten, but another choice of orbitals often changes a share by 10 to 60% of itself, and typically moves a centre by 0.1 eV, or by 0.3 for an early metal's d and 0.7 for a metal's p."}, "notes": ["Our DFT code projects the states on free atoms' orbitals, made orthogonal by Löwdin's method, and our own script averages over energy, so counts and shares are approximate.", "A shell's centre is the mean energy of the middle 80% of its filled states, over all its element's atoms, and its marks are the means around their 10% and 90% points. Its count includes its share of the bonds, so a formally empty shell has one too.", "In our tests against measurement (in arXiv:1505.05245 and arXiv:2007.11150), r²SCAN put the d states of Zn and Cd 1.6 to 3.2 eV too high.", "Energies are from the Fermi level, and states are counted down to −12 eV, or −17 for La 5d, Zn 3d and Si 3p. A shell may have gaps between its marks, so its centre is a mean and needn't be a level. Weight in a distant band can pull a mark far out, and the centre too.", "Densities of states are of both spins, and are converged to about 5%, except beside narrow peaks and in dips. Those at the Fermi level are averaged over about 0.1 eV, so beside a steep edge they take in its tail.", "The rest of the states lies in shells that aren't named, such as most elements' outer s, or in no orbital, as between the atoms. Most metals' empty p shells aren't projected on, so their neighbours' counts and shares take in part of that weight.", "The d shell of La is wide enough to take in part of the neighbours' states, so its weight in the filled states and at the Fermi level can be too high.", "The f shell of La is empty in the free atom, so its count is mixed in from other states, and its weight in the filled states and at the Fermi level depends much on the projection."], "structure": {"cell": {"a": 8.221, "b": 8.967, "c": 14.222}, "sites": [["La", "8f", 0.25, 0.25, 0.25], ["La", "8h", 0, 0.2444, 0], ["Zn", "8i", 0, 0, 0.3339], ["Si", "8i", 0, 0, 0.1667], ["Si", "16n", 0.2501, 0, 0.0833]], "relaxed_in": "r²SCAN", "starting_structure": "a calculated one from the Alexandria database"}, "values": {"filled_shells": {"La 5d": {"electrons_per_atom": 2.4, "centre_eV": -2.35, "lower_mark_eV": -7.7, "upper_mark_eV": -0.5}, "La 4f": {"electrons_per_atom": 0.1, "centre_eV": -2.01, "lower_mark_eV": -6.2, "upper_mark_eV": -0.2}, "Zn 3d": {"electrons_per_atom": 9.9, "centre_eV": -8.15, "lower_mark_eV": -8.6, "upper_mark_eV": -7.8}, "Si 3p": {"electrons_per_atom": 3.0, "centre_eV": -3.58, "lower_mark_eV": -7.6, "upper_mark_eV": -1.5}}, "states_at_the_fermi_level_per_eV_per_atom": 0.22, "mean_states_per_eV_per_atom_in_ranges_from_the_fermi_level": {"−1.5 to 0 eV": 0.36, "−0.3 to 0 eV": 0.28, "0 to 0.3 eV": 0.31, "0 to 1.5 eV": 0.6}, "shares_at_the_fermi_level_percent": {"La 5d": 45, "Si 3p": 24, "La 4f": 12, "Zn 3d": 1, "the rest": 18}, "states_at_the_fermi_level_per_eV_per_atom_of_its_element": {"La 5d": 0.29, "La 4f": 0.077, "Zn 3d": 0.007, "Si 3p": 0.1}}, "ground_state": {"method": "r²SCAN", "program": "our DFT code", "energy_above_hull_meV_per_atom": 0, "magnetic_order": "none"}, "notes_on_the_results": {"notes": ["Within 1.5 eV of the Fermi level the density of states, per eV and atom and averaged over about 0.1 eV, is highest (0.88) at the upper end of that range. Within 1.5 eV of the Fermi level it is lowest (0.18) at +0.05 eV."]}, "run_times": {"this_property": ["Our DFT code, r²SCAN single point with density of states (12 atoms, 7×7×7 k-mesh, 12×12×12 k-mesh for the density of states): 37 s on 16 vCPUs (AMD EPYC)."]}}